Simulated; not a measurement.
{"formula": "K3FeTe2O9", "space_group": "P-3m1", "property": "band gap", "method": {"name": "HSE06, without phonons or spin–orbit coupling", "program": "dft", "known_error": "In our tests on 44 magnetic insulators of 3d metals, HSE06 missed the measured gap, mostly an edge of absorption, by 0.7 eV on average, and was usually too wide."}, "notes": ["Whether the gap is direct is judged in the zone of the magnetic cell, which is twice as large as the crystal's primitive cell and folds its bands.", "HSE06 can hold up moments and open a false gap in a compound that is really a metal, as many with one d electron or a mixed valence are.", "HSE06 with spin–orbit coupling isn't set up here for magnets.", "Spin–orbit coupling, which is left out, may change this gap.", "The remaining notes are on the crystal's structure and ground state.", "A non-collinear magnetic order, of which none was calculated, may be lower.", "r²SCAN+U can choose the wrong magnetic order, or give one to a crystal that really has none."], "caution": "The crystal's structure or ground state is in some doubt; see the notes after the results.", "values": {"band_gap_eV": 0.61, "gap_type": "indirect", "least_direct_gap_eV": 0.93, "band_gap_with_spin_orbit_eV": null, "sizes_of_the_largest_moments_within_atomic_spheres_μB": {"Fe": 4.07}}, "structure": {"cell": {"a": 5.57, "c": 6.836}, "sites": [["K", "1a", 0, 0, 0], ["K", "2d", "1/3", "2/3", 0.3379], ["Fe", "1b", 0, 0, 0.5], ["Te", "2d", "1/3", "2/3", 0.8242], ["O", "3e", 0.5, 0, 0], ["O", "6i", 0.1698, 0.8302, 0.6744]], "relaxed_in": "r²SCAN+U (U = 2.5 eV on Fe)", "starting_structure": "a calculated one from the Alexandria database"}, "ground_state": {"method": "r²SCAN+U", "program": "dft", "energy_above_hull_meV_per_atom": 71, "band_gap_eV": 0.0, "band_gap_with_spin_orbit_eV": 0.0, "magnetic_order": "antiferromagnetic"}, "notes_on_the_results": {"notes": ["The structure was relaxed as a metal's, since r²SCAN+U leaves it no gap.", "The remaining notes are on the crystal's structure and ground state.", "The crystal comes out as a metal with its U, which suits insulators: a U favours moments, and an order of charges or orbitals that would open a gap can be missed."]}, "run_times": {"this_property": ["HSE06 single point with band energies, 3 runs (30 atoms, 45 k-points, spin-polarised): from 4.3 min (bands at 11 k-points) to 4.9 min (bands at 6 k-points) on 16 vCPUs (Intel Xeon), summing to 14 min.", "HSE06 single point with band energies (30 atoms, 45 k-points, bands at 6 k-points, spin-polarised): 2.3 min on 32 vCPUs (Intel Xeon).", "PBEsol+U single point, 2 runs (30 atoms, 12 k-points, spin-polarised): 12 to 23 s each on 4 vCPUs (Intel Xeon).", "PBEsol+U search for the lowest filling of the orbitals (30 atoms, 12 k-points, spin-polarised, light settings): 24 s on 4 vCPUs (Intel Xeon).", "Together these used 5.0 vCPU-hours."]}}